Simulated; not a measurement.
{"formula": "LiPbMnCl6", "space_group": "P-31c", "property": "orbital make-up of the electronic states", "method": {"name": "r²SCAN+U (U = 1.7 eV on Mn), with Löwdin's projections of the states", "program": "our DFT code", "known_error": "In our tests on eleven compounds of Cr to Ni, VASP's U, which acts on other orbitals than our DFT code's, gave the d states 1 to 9 points more of the valence edge, in one made the lowest empty state another band's, and moved the d states' centre up by up to 0.4 eV and the anion's p down by up to 0.6 in the five where those were compared, while another choice of orbitals often changes a share by 10 to 60% of itself."}, "notes": ["Our DFT code projects the states on free atoms' orbitals, made orthogonal by Löwdin's method, and our own script averages over energy, so counts and shares are approximate.", "A shell's centre is the mean energy of the middle 80% of its filled states, over all its element's atoms, and its marks are the means around their 10% and 90% points. Its count includes its share of the bonds, so a formally empty shell has one too.", "Energies are from the Fermi level, and states are counted down to −12 eV, or −17 for Pb 6s, Pb 6p and Cl 3p. A shell may have gaps between its marks, so its centre is a mean and needn't be a level. Weight in a distant band can pull a mark far out, and the centre too.", "The U lowers the filled states of the shell that it acts on and raises the empty ones, so these figures depend on its size.", "Densities of states are of both spins, and are converged to about 5%, except beside narrow peaks and in dips. Those at the Fermi level are averaged over about 0.1 eV, so beside a steep edge they take in its tail.", "The rest of the states lies in shells that aren't named, such as most elements' outer s, or in no orbital, as between the atoms. Most metals' empty p shells aren't projected on, so their neighbours' counts and shares take in part of that weight.", "These states are calculated without spin–orbit coupling, which would split Pb 6p.", "The remaining notes are on the crystal's structure and ground state.", "r²SCAN+U can choose the wrong magnetic order, or give one to a crystal that really has none."], "caution": "The crystal's structure or ground state is in some doubt; see the notes after the results.", "values": {"filled_shells": {"Pb 6s": {"electrons_per_atom": 1.9, "centre_eV": -6.35, "lower_mark_eV": -8.1, "upper_mark_eV": -0.9}, "Pb 6p": {"electrons_per_atom": 1.2, "centre_eV": null, "lower_mark_eV": null, "upper_mark_eV": -1.8}, "Mn 3d": {"electrons_per_atom": 5.1, "centre_eV": -3.68, "lower_mark_eV": -4.5, "upper_mark_eV": -1.2}, "Cl 3p": {"electrons_per_atom": 5.5, "centre_eV": -2.19, "lower_mark_eV": -4.0, "upper_mark_eV": -0.9}}, "states_at_the_fermi_level_per_eV_per_atom": 0.38, "mean_states_per_eV_per_atom_in_ranges_from_the_fermi_level": {"−1.5 to 0 eV": 0.82, "−0.3 to 0 eV": 0.37, "0 to 0.3 eV": 0.29, "0 to 1.5 eV": 0.074}, "shares_at_the_fermi_level_percent": {"Cl 3p": 65, "Mn 3d": 30, "Pb 6p": 2, "Pb 6s": 2, "the rest": 2}, "states_at_the_fermi_level_per_eV_per_atom_of_its_element": {"Pb 6s": 0.052, "Pb 6p": 0.052, "Mn 3d": 1.02, "Cl 3p": 0.38}}, "structure": {"cell": {"a": 6.433, "c": 12.224}, "sites": [["Li", "2c", "1/3", "2/3", 0.25], ["Pb", "2b", 0, 0, 0], ["Mn", "2d", "2/3", "1/3", 0.25], ["Cl", "12i", 0.0137, 0.3682, 0.6361]], "relaxed_in": "r²SCAN+U (U = 1.7 eV on Mn)", "starting_structure": "a calculated one from the Alexandria database"}, "ground_state": {"method": "r²SCAN+U", "program": "our DFT code", "energy_above_hull_meV_per_atom": 43, "magnetic_order": "ferromagnetic"}, "notes_on_the_results": {"notes": ["Part of Pb 6p lies far down, among the s bands, which pull its lower mark down to −14.5 eV, and can pull its centre too, which comes out at −5.04 eV, so neither is given as a value.", "Within 1.5 eV of the Fermi level the density of states, per eV and atom and averaged over about 0.1 eV, is highest (1.76) at −1.05 eV. Within 1.5 eV of the Fermi level it is lowest (0.000) at the upper end of that range.", "The remaining notes are on the crystal's structure and ground state.", "The Mn ions lie on a symmetry axis and, by a rough count from the net moment, may have their d level partly filled. Uniform strains that split it led to no clearly lower state, but no run started from a Jahn–Teller distortion that alternates from ion to ion. So r²SCAN+U could have missed a gap that needs such a distortion, or an order of the orbitals or charges.", "The electrons with a U may settle in several states, and this is the lowest that a search found in this cell.", "The crystal comes out as a metal with its U, which suits insulators: a U favours moments, and an order of charges or orbitals that would open a gap can be missed."]}, "run_times": {"this_property": ["Our DFT code, r²SCAN+U single point with density of states (18 atoms, 147 k-points, 864-point k-mesh for the density of states, spin-polarised): 99 s on 16 vCPUs (Intel Xeon)."]}}